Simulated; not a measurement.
{"material": "amorphous SiO₂/largely crystalline HfO₂ with an oxide layer of 50% Bi and 50% Sc, at 3.6×10¹⁴ cations/cm²", "family": "thinner and thicker dipole layers between amorphous silica and largely crystalline hafnia", "design": {"dopant": "Sc", "codopant": "Bi", "share": 50, "cations": 4}, "added_cations_1e14_per_cm2": {"Bi": 1.81, "Sc": 1.81}, "method": "Learned potentials made this structure. NEP89 quenched the two films, and PET-MAD relaxed them, and then, with every mass set to 25 u, melted the middle of the stack at 5000 K, held it at 3200 K for 4.5 ps, cooled it to 1400 K in 9 ps and then to 100 K, and relaxed it. r²SCAN at 500 eV (PAW, Γ point, dipole correction) then relaxed it for up to 12 steps, towards 0.12 eV/Å. Atoms tagged 0 stayed where the potentials put them, and those tagged 2 moved as one body. The undoped stacks' and crystalline oxides' values were calculated beforehand in the DFT code, with the same PAW files. A threshold shift is the vacuum step of a blank, which is the same stack with a layer of HfO₂, less this stack's. The blank's layer has as many cations as this one. What HSE06 adds to the blank is taken from a blank with eight. No cell was tested for whether bonds still join the silica to the hafnia.", "check_against_measurements": "At this dose the method failed its check. With La, Al and Y, mean shifts from the blank were 0.165 V off, where predicting no shift gives 0.166, though the three came out in the measured order. From the stack with no layer, which wasn't the check's zero, they were 0.05 V off. The measured values were interpolated or scaled from other doses, and the other elements and quantities are unchecked at this one. No measured shift was compared for Bi. Measured with Sc alone, in other stacks: −0.05 V for a whole film of its oxide, with fixed charge taken out (Adachi et al., ECS Transactions 11(4), 157, 2007).", "limits": "There is no silicon channel, gate metal or fixed charge, and the layer was put at the interface by hand. The potentials have no explicit long-range electrostatics. PET-MAD's energies favour large dipoles more than r²SCAN's do, so it probably exaggerates differences between layers. The slab's free faces can set its gap. The melt's height is fixed by an assumed volume for each oxide, which the added thickness mostly repeats.", "note": "This is one small glass. Its step scatters from glass to glass by 0.6 to 1.2 V, depending on the layer, so only the mean of many is a prediction. A state's shares are as the DFT code divides it among the atoms, and another division would give other shares.", "zero_of_the_shifts": "The blank only adds HfO₂ to HfO₂, which should shift nothing, yet its vacuum step lies 0.21 ± 0.05 V from that of the stack with no layer, for an unknown cause. So the zero of these shifts is unsure by about that much, and those from the blank were mostly more negative than the measured ones.", "threshold_shift_of_all_cells_V": {"mean": -0.332, "standard_error": 0.062, "cells": 126, "mean_from_the_stack_with_no_layer": -0.119}, "r2SCAN": {"vacuum_step_hafnia_less_silica_eV": -0.856, "slab_gap_eV": 3.654, "highest_filled_state_shares": {"O": 0.95, "Si": 0.0, "Hf": 0.05, "Bi": 0.0, "Sc": 0.0}, "lowest_empty_state_shares": {"O": 0.45, "Si": 0.01, "Hf": 0.06, "Bi": 0.44, "Sc": 0.03}, "threshold_shift_V": -0.591, "largest_force_left_eV_per_angstrom": 0.102, "dopants": {"Bi": {"effective_coordination_number": 3.67, "oxygen_bond_angstrom": 2.184, "share_of_its_oxygens_on_Si": 0.0, "share_of_its_oxygens_on_Hf": 1.0}, "Sc": {"effective_coordination_number": 5.5, "oxygen_bond_angstrom": 2.098, "share_of_its_oxygens_on_Si": 0.17, "share_of_its_oxygens_on_Hf": 0.92}}, "Si_O_Si_bridges": 45, "oxygens_on_one_Si": 6, "O_O_bonds": 0}, "structure_from_the_learned_potentials": {"cell_angstrom": [10.5, 10.5, 28.0], "elements": "O Si O O O O Si O O O Si O O Si O O Si Si Si O O Si O O O Si Si O Si O O O Si O O Si Si O O Si O Si O Si O O O O Si Si O O Si O O Si O O Si O O O O O O O Si O O O Si O O O Hf O O O O O Hf O O Hf O O Hf O O O Hf O O O Hf O O O Hf O Hf O O O O O O O O O O O Hf O O Hf Hf Hf O O Hf O O Hf Hf Hf Hf Hf Hf Hf O O O Hf Hf Hf O O O O O O Hf O Bi O O Sc O O O O Sc Bi", "tags": "0100100010110011011101001011001101001001100010000001001000010111011011111122122211121122122121122121112221121222221121222221212221111111211112121111111111", "positions_angstrom": [[7.891, 5.193, 6.445], [9.311, 1.862, 10.498], [6.822, 0.282, 8.175], [1.609, 0.13, 8.126], [1.769, 1.577, 10.417], [0.536, 1.276, 6.004], [8.693, 3.921, 7.109], [8.406, 7.182, 8.146], [3.468, 8.916, 11.971], [0.491, 7.145, 8.039], [8.859, 4.841, 10.174], [7.791, 1.709, 9.992], [2.058, 3.404, 5.495], [9.74, 7.282, 9.085], [9.953, 6.058, 10.158], [6.958, 8.605, 9.948], [4.563, 2.6, 8.384], [2.287, 7.934, 11.465], [3.23, 5.104, 11.894], [7.499, 5.704, 10.5], [5.439, 8.671, 7.878], [9.941, 9.389, 11.371], [3.94, 5.146, 5.356], [1.858, 6.798, 5.766], [2.655, 7.649, 9.896], [4.308, 0.776, 6.055], [4.815, 4.16, 14.377], [0.928, 8.79, 11.734], [6.03, 9.64, 9.029], [7.02, 7.79, 5.972], [5.54, 10.135, 12.806], [3.66, 1.089, 12.014], [7.302, 1.797, 8.441], [9.71, 8.709, 9.887], [4.41, 7.724, 5.611], [0.564, 7.515, 6.442], [6.566, 7.091, 10.559], [9.622, 7.086, 5.814], [4.414, 2.258, 5.306], [3.046, 2.278, 11.109], [9.779, 0.577, 11.423], [1.221, 1.483, 8.928], [6.127, 2.892, 8.482], [3.434, 6.524, 6.092], [5.016, 2.586, 14.051], [3.928, 3.719, 7.429], [5.436, 10.142, 5.698], [4.317, 1.161, 7.647], [8.194, 6.815, 6.566], [3.628, 3.622, 5.84], [8.135, 2.38, 7.157], [4.454, 4.993, 12.966], [0.884, 2.815, 6.424], [3.536, 6.479, 7.702], [10.123, 1.615, 9.126], [1.424, 10.497, 6.504], [8.848, 4.271, 8.67], [2.868, 0.084, 5.767], [5.616, 8.594, 6.262], [9.325, 3.469, 11.037], [0.703, 9.109, 6.185], [6.36, 7.383, 12.126], [2.579, 3.57, 11.975], [4.958, 10.228, 10.117], [10.112, 3.799, 6.336], [4.031, 2.614, 9.892], [3.7, 6.525, 9.318], [1.507, 2.741, 7.941], [3.428, 5.215, 10.266], [8.869, 8.945, 12.482], [4.409, 10.179, 11.656], [5.243, 6.774, 9.706], [6.597, 8.54, 18.237], [8.526, 3.57, 16.78], [10.167, 0.658, 21.164], [8.419, 10.042, 20.877], [1.442, 9.129, 17.005], [6.667, 9.72, 22.689], [8.418, 7.318, 20.685], [8.414, 2.068, 20.678], [6.815, 5.02, 17.007], [10.2, 0.816, 15.294], [10.077, 3.451, 18.856], [4.916, 8.572, 22.266], [8.802, 8.849, 16.882], [4.875, 9.497, 16.193], [1.416, 8.574, 22.27], [1.415, 4.796, 20.88], [3.525, 4.334, 15.375], [4.916, 10.043, 20.875], [8.416, 3.319, 22.264], [6.636, 1.038, 19.085], [8.417, 4.793, 20.878], [10.17, 6.214, 19.044], [8.521, 7.542, 18.533], [3.167, 2.027, 22.633], [3.171, 7.278, 22.642], [10.131, 0.948, 18.925], [6.666, 5.907, 21.169], [3.245, 3.461, 18.518], [7.06, 8.829, 13.258], [1.524, 1.163, 17.072], [4.914, 4.795, 20.878], [6.663, 7.279, 22.637], [6.665, 2.027, 22.632], [4.898, 5.936, 17.158], [2.904, 0.37, 15.016], [4.912, 7.32, 20.682], [3.413, 8.632, 18.439], [4.914, 2.069, 20.678], [10.163, 2.026, 22.636], [1.416, 10.044, 20.877], [3.166, 0.658, 21.163], [1.413, 7.322, 20.687], [10.243, 8.735, 18.865], [8.291, 2.287, 18.528], [8.418, 8.572, 22.268], [1.486, 7.64, 18.532], [3.165, 9.72, 22.69], [1.413, 2.071, 20.68], [4.915, 3.319, 22.264], [10.168, 9.718, 22.693], [10.164, 7.276, 22.646], [10.245, 10.17, 17.32], [10.166, 5.909, 21.172], [1.36, 2.463, 18.602], [1.414, 3.322, 22.266], [6.668, 0.656, 21.162], [3.165, 5.91, 21.17], [6.898, 9.487, 16.419], [6.988, 8.094, 15.026], [3.111, 6.176, 19.041], [3.215, 0.85, 18.995], [2.961, 4.994, 17.182], [4.975, 7.331, 18.61], [4.922, 2.146, 18.567], [6.665, 4.468, 22.691], [4.637, 1.431, 16.772], [8.197, 0.905, 16.986], [8.474, 6.155, 17.043], [6.18, 4.636, 15.148], [10.165, 4.467, 22.694], [3.23, 10.247, 17.135], [3.164, 4.468, 22.693], [8.373, 1.918, 15.092], [1.25, 3.724, 16.907], [6.477, 3.467, 18.27], [4.878, 0.771, 14.682], [2.354, 6.469, 12.232], [1.387, 6.271, 17.057], [6.745, 6.136, 19.03], [7.007, 0.246, 14.744], [10.14, 4.927, 17.457], [1.546, 1.954, 15.075]]}, "structure_after_r2SCAN": {"cell_angstrom": [10.5, 10.5, 28.0], "elements": "O Si O O O O Si O O O Si O O Si O O Si Si Si O O Si O O O Si Si O Si O O O Si O O Si Si O O Si O Si O Si O O O O Si Si O O Si O O Si O O Si O O O O O O O Si O O O Si O O O Hf O O O O O Hf O O Hf O O Hf O O O Hf O O O Hf O O O Hf O Hf O O O O O O O O O O O Hf O O Hf Hf Hf O O Hf O O Hf Hf Hf Hf Hf Hf Hf O O O Hf Hf Hf O O O O O O Hf O Bi O O Sc O O O O Sc Bi", "tags": "0100100010110011011101001011001101001001100010000001001000010111011011111122122211121122122121122121112221121222221121222221212221111111211112121111111111", "positions_angstrom": [[7.891, 5.193, 6.445], [9.315, 1.868, 10.478], [6.822, 0.282, 8.175], [1.609, 0.13, 8.126], [1.764, 1.634, 10.417], [0.536, 1.276, 6.004], [8.693, 3.921, 7.109], [8.406, 7.182, 8.146], [3.531, 8.927, 11.977], [0.491, 7.145, 8.039], [8.851, 4.848, 10.172], [7.793, 1.718, 9.987], [2.058, 3.404, 5.495], [9.74, 7.282, 9.085], [9.947, 6.062, 10.158], [6.945, 8.608, 9.954], [4.563, 2.6, 8.384], [2.341, 7.976, 11.444], [3.279, 5.151, 11.769], [7.491, 5.705, 10.492], [5.439, 8.671, 7.878], [10.002, 9.401, 11.335], [3.94, 5.146, 5.356], [1.858, 6.798, 5.766], [2.688, 7.721, 9.868], [4.308, 0.776, 6.055], [5.183, 4.334, 13.986], [1.0, 8.851, 11.687], [6.03, 9.64, 9.029], [7.02, 7.79, 5.972], [5.649, 10.181, 12.674], [3.684, 1.106, 11.974], [7.302, 1.797, 8.441], [9.736, 8.721, 9.859], [4.41, 7.724, 5.611], [0.564, 7.515, 6.442], [6.559, 7.094, 10.594], [9.622, 7.086, 5.814], [4.414, 2.258, 5.306], [3.068, 2.304, 11.093], [9.787, 0.583, 11.393], [1.221, 1.483, 8.928], [6.127, 2.892, 8.482], [3.434, 6.524, 6.092], [5.431, 2.789, 13.606], [3.928, 3.719, 7.429], [5.436, 10.142, 5.698], [4.317, 1.161, 7.647], [8.194, 6.815, 6.566], [3.628, 3.622, 5.84], [8.135, 2.38, 7.157], [4.66, 5.125, 12.607], [0.884, 2.815, 6.424], [3.536, 6.479, 7.702], [10.12, 1.608, 9.104], [1.424, 10.497, 6.504], [8.848, 4.271, 8.67], [2.868, 0.084, 5.767], [5.616, 8.594, 6.262], [9.33, 3.469, 11.026], [0.703, 9.109, 6.185], [6.43, 7.408, 12.156], [2.649, 3.613, 11.97], [4.926, 10.242, 10.064], [10.112, 3.799, 6.336], [4.045, 2.646, 9.886], [3.689, 6.562, 9.298], [1.507, 2.741, 7.941], [3.313, 5.22, 10.138], [8.979, 8.902, 12.446], [4.439, 10.197, 11.621], [5.215, 6.769, 9.772], [6.994, 8.869, 18.003], [8.912, 3.826, 16.298], [10.558, 0.96, 20.735], [8.811, 10.344, 20.448], [1.812, 9.395, 16.609], [7.059, 10.022, 22.26], [8.809, 7.62, 20.256], [8.806, 2.371, 20.249], [7.187, 5.338, 16.552], [10.565, 1.105, 14.885], [10.45, 3.765, 18.414], [5.307, 8.874, 21.837], [9.146, 9.156, 16.522], [5.23, 9.77, 15.939], [1.807, 8.876, 21.841], [1.807, 5.098, 20.451], [3.921, 4.468, 15.017], [5.307, 10.345, 20.446], [8.807, 3.622, 21.835], [7.026, 1.337, 18.639], [8.808, 5.095, 20.449], [10.568, 6.505, 18.606], [8.906, 7.816, 18.125], [3.559, 2.329, 22.204], [3.562, 7.58, 22.213], [10.5, 1.252, 18.516], [7.058, 6.209, 20.74], [3.624, 3.754, 18.098], [7.175, 8.9, 13.213], [1.857, 1.434, 16.708], [5.305, 5.097, 20.45], [7.054, 7.581, 22.208], [7.057, 2.33, 22.203], [5.272, 6.24, 16.712], [3.264, 0.65, 14.726], [5.304, 7.622, 20.253], [3.758, 8.915, 18.092], [5.305, 2.371, 20.249], [10.554, 2.328, 22.208], [1.807, 10.346, 20.448], [3.557, 0.96, 20.734], [1.804, 7.624, 20.258], [10.625, 9.027, 18.464], [8.679, 2.602, 18.101], [8.809, 8.874, 21.839], [1.855, 7.91, 18.114], [3.556, 10.022, 22.261], [1.804, 2.373, 20.251], [5.306, 3.622, 21.835], [10.559, 10.02, 22.264], [10.555, 7.578, 22.217], [10.623, 10.45, 16.933], [10.557, 6.212, 20.743], [1.729, 2.768, 18.197], [1.806, 3.624, 21.837], [7.059, 0.958, 20.733], [3.556, 6.212, 20.742], [7.244, 9.878, 16.246], [7.205, 8.29, 15.009], [3.509, 6.454, 18.609], [3.617, 1.161, 18.583], [3.364, 5.276, 16.772], [5.348, 7.641, 18.182], [5.318, 2.471, 18.158], [7.057, 4.77, 22.262], [5.079, 1.73, 16.37], [8.586, 1.196, 16.585], [8.869, 6.431, 16.618], [6.544, 4.885, 14.7], [10.557, 4.769, 22.265], [3.575, 10.529, 16.794], [3.555, 4.77, 22.264], [8.723, 2.159, 14.666], [1.64, 3.991, 16.472], [6.867, 3.778, 17.812], [5.232, 1.017, 14.379], [2.401, 6.495, 12.181], [1.783, 6.543, 16.627], [7.121, 6.42, 18.574], [7.348, 0.42, 14.403], [10.531, 5.225, 16.996], [1.915, 2.257, 14.719]]}, "run_times": ["melt and quench of 2 cells with the learned potential PET-MAD, 64 runs (154 atoms): 2,175 to 4,203 s each on 4 vCPUs (AMD EPYC, Intel Xeon).", "r²SCAN relaxation, 128 runs (154 atoms): 75 to 1,168 s each on 16 vCPUs (AMD EPYC, Intel Xeon).", "HSE06 single point, 4 runs (154 atoms): 345 to 671 s each on 16 vCPUs (AMD EPYC, Intel Xeon)."]}